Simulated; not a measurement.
{"formula": "MnAl3", "space_group": "I4/mmm", "property": "plasma frequency and Fermi velocity", "method": {"name": "r²SCAN", "program": "The DFT code and BoltzTraP2 26.3.1", "known_error": "In our tests on 28 metals, its plasma frequencies missed the measured ones by 13% in the median and were mostly too high, most of all in the magnets Fe and FeSn, at 1.7 and 2.6 times the measured."}, "notes": ["BoltzTraP2 interpolated the bands from 405 irreducible k-points. The sums over the Fermi surface are at 300 K, without spin–orbit coupling. The plasma frequency is Drude's, unscreened. All electrons are taken to have one mean free path λ, which isn't calculated. Correlations that make electrons heavier are left out.", "These are the figures of the magnetic order that is given, and can change much with that order.", "The remaining notes are on the crystal's structure and ground state.", "r²SCAN can give a metal moments that are too large, or that the real one lacks, and can choose the wrong order."], "values": {"plasma_frequency_eV": 4.0, "rms_fermi_velocity_1e5_m_per_s": 4.77, "resistivity_times_mean_free_path_1e-16_ohm_m2": 15.6, "lowest_plasma_frequency_eV": 3.36, "highest_plasma_frequency_eV": 4.28, "resistivity_times_mean_free_path_along_best_axis_1e-16_ohm_m2": 13.9, "resistivity_times_mean_free_path_along_worst_axis_1e-16_ohm_m2": 21.0}, "structure": {"cell": {"a": 3.827, "c": 7.852}, "sites": [["Mn", "2a", 0, 0, 0], ["Al", "2b", 0, 0, 0.5], ["Al", "4d", 0, 0.5, 0.25]], "relaxed_in": "r²SCAN", "starting_structure": "a calculated one from the Open Quantum Materials Database"}, "ground_state": {"method": "r²SCAN", "program": "dft", "energy_above_hull_meV_per_atom": 4, "magnetic_order": "antiferromagnetic"}, "notes_on_the_results": {"notes": ["The plasma frequency is 4.28 eV in the ab plane and 3.36 along c, with a root mean square of 4.00.", "The resistivity times λ is 13.9 × 10⁻¹⁶ Ω m² in the ab plane and 21.0 along c, with a harmonic mean of 15.6."]}, "run_times": {"this_property": ["r²SCAN single point with band energies, 5 runs (8 atoms, 810 k-points, spin-polarised): from 6 s (bands at 72 k-points) to 12 s (bands at 320 k-points) on 16 vCPUs (AMD EPYC), summing to 47 s.", "BoltzTraP2, band interpolation and Boltzmann transport, 3 runs (8 atoms, 10 bands): from 6 s (72 irreducible k-points) to 9 s (405 irreducible k-points) on 4 vCPUs (AMD EPYC), summing to 22 s.", "Together these used 14 vCPU-minutes."]}}